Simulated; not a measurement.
{"formula": "BaSrCa2Sb2O", "space_group": "I4mm", "property": "electronic permittivity and Born charges", "method": {"name": "HSE06 perturbation theory, with the ions held, on the structure from r²SCAN+rVV10", "program": "dft", "known_error": "In our tests of HSE06 on 19 crystals without moments, the electronic permittivity was typically 2% from the measured one, and at worst 35% too low."}, "notes": ["The indices and the reflectance, at normal incidence, hold well below the gap and above the vibrations, and the polarisability is by Clausius and Mossotti's relation. A single permittivity is a mean over directions, and the single index and the reflectance follow from the mean electronic permittivity. The principal indices are listed lowest first, and the birefringence is their spread.", "Tensors have x along a and y in the plane of a and b, and a Born tensor is that of the atom at its site's listed position, with a row for each direction of the field. An element's sites are numbered in the structure's order.", "The structure's stability wasn't tested in HSE06.", "The values leave out spin–orbit coupling.", "The remaining notes are on the crystal's structure and ground state.", "Without spin–orbit coupling, a narrow gap in r²SCAN+rVV10 of a compound of Sb, Te, Hg or Tl can be too wide as well as too narrow.", "With spin–orbit coupling a gap in r²SCAN+rVV10 is usually too narrow, so it needn't be nearer the real one than the gap without."], "caution": "Some of these results are doubtful; see the notes after them.", "structure": {"cell": {"a": 4.823, "c": 17.336}, "sites": [["Ba", "2a", 0, 0, 0], ["Sr", "2a", 0, 0, 0.3303], ["Ca", "4b", 0, 0.5, 0.1719], ["Sb", "2a", 0, 0, 0.5415], ["Sb", "2a", 0, 0, 0.8003], ["O", "2a", 0, 0, 0.1794]], "relaxed_in": "r²SCAN+rVV10", "starting_structure": "a calculated one from the Open Quantum Materials Database"}, "values": {"electronic_permittivity": 7.39, "refractive_index": 2.72, "principal_refractive_indices": [2.623, 2.765, 2.765], "birefringence": 0.143, "reflectance_below_the_gap": 0.214, "electronic_polarisability_Å3_per_formula_unit": 32.8, "electronic_permittivity_tensor": [[7.65, 0, 0], [0, 7.65, 0], [0, 0, 6.88]], "born_charges_e": [{"site": "Ba", "mean": 2.45, "tensor": [[2.59, 0, 0], [0, 2.59, 0], [0, 0, 2.16]]}, {"site": "Sr", "mean": 2.4, "tensor": [[2.49, 0, 0], [0, 2.49, 0], [0, 0, 2.23]]}, {"site": "Ca", "mean": 2.24, "tensor": [[2.67, 0, 0], [0, 1.9, 0], [0, 0, 2.15]]}, {"site": "Sb1", "mean": -3.14, "tensor": [[-3.31, 0, 0], [0, -3.31, 0], [0, 0, -2.8]]}, {"site": "Sb2", "mean": -3.07, "tensor": [[-3.08, 0, 0], [0, -3.08, 0], [0, 0, -3.05]]}, {"site": "O", "mean": -3.12, "tensor": [[-3.26, 0, 0], [0, -3.26, 0], [0, 0, -2.84]]}]}, "ground_state": {"method": "r²SCAN+rVV10", "program": "dft", "energy_above_hull_meV_per_atom": 4, "magnetic_order": "none"}, "notes_on_the_results": {"notes": ["Those differ slightly, which adds to the error of any difference between the runs, and can by itself fail a check.", "The field's first k-mesh was too coarse, so HSE06's response is from a finer one.", "Where the gap without exact exchange is narrow or closed, as it is here, HSE06's electronic permittivity can be far off."]}, "run_times": {"this_property": ["HSE06 single point (7 atoms, 75 k-points): 20 s on 16 vCPUs (AMD EPYC).", "HSE06 DFPT permittivity and Born charges with their ground state (7 atoms, 75 k-points): 8.1 min on 32 vCPUs (AMD EPYC).", "r²SCAN DFPT permittivity and Born charges with their ground state (7 atoms, 75 k-points): 2.1 min on 4 vCPUs (AMD EPYC).", "r²SCAN DFPT permittivity and Born charges with their ground state (7 atoms, 147 k-points, 588-point k-mesh for the density and further k-points of its own for the field's response): 48 s on 16 vCPUs (AMD EPYC).", "HSE06 DFPT permittivity and Born charges with their ground state (7 atoms, 147 k-points, further k-points of its own for the field's response): 2.5 min on 32 vCPUs (AMD EPYC).", "Together these used 6.1 vCPU-hours."]}}